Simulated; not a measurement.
{"material": "amorphous Lu₀.₇Zr₀.₃O₁.₆₅ on 4H-SiC", "family": "amorphous insulators on GaN and silicon carbide", "design": {"channel": "4H-SiC", "host": "Lu", "guest": "Zr", "share": 0.3, "nitrogen": 0}, "what": "one periodic stack of amorphous Lu₀.₇Zr₀.₃O₁.₆₅ and 4H-SiC(0001), with two interfaces", "formula": "Lu24Zr10C120H24O68Si120", "method": "Quenched from the melt with the learned potential PET-MAD, and partly relaxed in r²SCAN with the channel's inner planes held. The barriers use this stack's line-up, HSE06 edges for the channel, and dielectric-dependent PBE0 edges for the vibrating glass. The channel is two mirrored halves, whose backs are capped with hydrogen and face each other across a gap.", "check_against_measurements": {"summary": "Barriers for holes were compared with 18 photoemission values from three groups, mostly of simple oxides on GaN. A change of insulator within one group's values was 0.63 eV off, against 1.03 eV for predicting no change, but among the metal oxides alone it was hardly better than predicting no change. Barriers for electrons failed the same check (1.6 eV off, no better than no change), and oxynitrides, the interface's own dipole and the other properties are unchecked.", "properties": {"barrier for holes": {"bar": "missed, with an error in a change of 0.63 eV, where 0.5 was allowed and predicting no change gives 1.03", "least_change_taken_as_resolved": "0.65 eV"}}, "failed": {"barrier for electrons": "an error in a change of 1.63 eV, against a bar of 0.50 and 1.60 for predicting no change"}}, "known_limit": "Against 12 measured cases on GaN and SiC, ten of this method's conduction edges were within about 0.8 eV, as often high as low. MgO's was about 3 eV too low, and that of an oxide of Al and Ti 1.5 eV too high. So a change in the barrier for electrons between insulators was no better than predicting none.", "caveats": ["By our own rule, a cell is partly crystallised if its cations' strongest Bragg peak is over half a perfect crystal's. Glassy ones have 0.15 to 0.4 of it, and some lie between.", "The hybrid's gaps of these glasses can miss those of real films by about 2 eV either way. Silica's is 9.9 eV against a measured 8.9 (Afanas'ev and Stesmans, 2000), and MgO's barriers on GaN are 2.3 eV for holes and 0.1 for electrons, against a measured 1.2 and 2.8 (Supardan and colleagues, 2019)."], "quench_ps": 13.8, "partly_crystallised": false, "strongest_bragg_peak_of_the_cations": 0.264, "barriers_ev": {"electrons": 0.216, "holes": 2.47}, "r2scan_gap_at_one_k_point_ev": 2.375, "largest_force_left_ev_angstrom": 0.091, "structure_from_learned_potential": {"lattice_angstrom": [[9.228, 5.328, 0.0], [-9.228, 5.328, 0.0], [0.0, 0.0, 44.652]], "sites_fractional": [["Si", 0.999, 0.5065, 0.6134], ["Si", 0.1756, 0.8386, 0.6148], ["Si", 0.0042, 0.0011, 0.6147], ["Si", 0.1659, 0.3384, 0.6133], ["Si", 0.3327, 0.6681, 0.6132], ["Si", 0.3348, 0.1742, 0.6157], ["Si", 0.5056, 0.5105, 0.6139], ["Si", 0.6672, 0.8418, 0.6122], ["Si", 0.5072, 0.0111, 0.6147], ["Si", 0.6688, 0.3375, 0.6135], ["Si", 0.8316, 0.6712, 0.6136], ["Si", 0.8385, 0.1734, 0.6125], ["C", 0.1681, 0.6708, 0.5994], ["C", 0.3375, 0.0083, 0.6009], ["C", 0.1676, 0.1706, 0.6005], ["C", 0.3355, 0.5029, 0.5999], ["C", 0.4985, 0.8388, 0.5996], ["C", 0.5014, 0.339, 0.6006], ["C", 0.669, 0.6742, 0.5989], ["C", 0.839, 0.005, 0.5999], ["C", 0.6707, 0.1726, 0.5991], ["C", 0.8324, 0.505, 0.5997], ["C", 0.0042, 0.835, 0.6007], ["C", 0.0027, 0.341, 0.5989], ["Si", 0.1668, 0.6675, 0.5573], ["Si", 0.334, 0.0015, 0.558], ["Si", 0.1668, 0.1671, 0.5578], ["Si", 0.3337, 0.5003, 0.5574], ["Si", 0.4993, 0.8344, 0.5574], ["Si", 0.4998, 0.334, 0.5578], ["Si", 0.667, 0.6676, 0.557], ["Si", 0.8347, 0.0008, 0.5574], ["Si", 0.667, 0.1674, 0.5572], ["Si", 0.833, 0.5008, 0.5573], ["Si", 0.0008, 0.8335, 0.5578], ["Si", 0.0005, 0.3348, 0.5571], ["C", 0.1667, 0.5, 0.5434], ["C", 0.3333, 0.8333, 0.5434], ["C", 0.1667, 1.0, 0.5434], ["C", 0.3333, 0.3333, 0.5434], ["C", 0.5, 0.6667, 0.5434], ["C", 0.5, 0.1667, 0.5434], ["C", 0.6667, 0.5, 0.5434], ["C", 0.8333, 0.8333, 0.5434], ["C", 0.6667, 1.0, 0.5434], ["C", 0.8333, 0.3333, 0.5434], ["C", 0.0, 0.6667, 0.5434], ["C", 0.0, 0.1667, 0.5434], ["Si", 0.1667, 0.5, 0.501], ["Si", 0.3333, 0.8333, 0.501], ["Si", 0.1667, 1.0, 0.501], ["Si", 0.3333, 0.3333, 0.501], ["Si", 0.5, 0.6667, 0.501], ["Si", 0.5, 0.1667, 0.501], ["Si", 0.6667, 0.5, 0.501], ["Si", 0.8333, 0.8333, 0.501], ["Si", 0.6667, 1.0, 0.501], ["Si", 0.8333, 0.3333, 0.501], ["Si", 0.0, 0.6667, 0.501], ["Si", 0.0, 0.1667, 0.501], ["C", 0.1667, 0.6667, 0.4868], ["C", 0.3333, 0.0, 0.4868], ["C", 0.1667, 0.1667, 0.4868], ["C", 0.3333, 0.5, 0.4868], ["C", 0.5, 0.8333, 0.4868], ["C", 0.5, 0.3333, 0.4868], ["C", 0.6667, 0.6667, 0.4868], ["C", 0.8333, 0.0, 0.4868], ["C", 0.6667, 0.1667, 0.4868], ["C", 0.8333, 0.5, 0.4868], ["C", 0.0, 0.8333, 0.4868], ["C", 0.0, 0.3333, 0.4868], ["Si", 0.1667, 0.6667, 0.4446], ["Si", 0.3333, 0.0, 0.4446], ["Si", 0.1667, 0.1667, 0.4446], ["Si", 0.3333, 0.5, 0.4446], ["Si", 0.5, 0.8333, 0.4446], ["Si", 0.5, 0.3333, 0.4446], ["Si", 0.6667, 0.6667, 0.4446], ["Si", 0.8333, 0.0, 0.4446], ["Si", 0.6667, 0.1667, 0.4446], ["Si", 0.8333, 0.5, 0.4446], ["Si", 0.0, 0.8333, 0.4446], ["Si", 0.0, 0.3333, 0.4446], ["C", 1.0, 0.5, 0.4306], ["C", 0.1667, 0.8333, 0.4306], ["C", 0.0, 0.0, 0.4306], ["C", 0.1667, 0.3333, 0.4306], ["C", 0.3333, 0.6667, 0.4306], ["C", 0.3333, 0.1667, 0.4306], ["C", 0.5, 0.5, 0.4306], ["C", 0.6667, 0.8333, 0.4306], ["C", 0.5, 1.0, 0.4306], ["C", 0.6667, 0.3333, 0.4306], ["C", 0.8333, 0.6667, 0.4306], ["C", 0.8333, 0.1667, 0.4306], ["Si", 1.0, 0.5, 0.3882], ["Si", 0.1667, 0.8333, 0.3882], ["Si", 0.0, 0.0, 0.3882], ["Si", 0.1667, 0.3333, 0.3882], ["Si", 0.3333, 0.6667, 0.3882], ["Si", 0.3333, 0.1667, 0.3882], ["Si", 0.5, 0.5, 0.3882], ["Si", 0.6667, 0.8333, 0.3882], ["Si", 0.5, 1.0, 0.3882], ["Si", 0.6667, 0.3333, 0.3882], ["Si", 0.8333, 0.6667, 0.3882], ["Si", 0.8333, 0.1667, 0.3882], ["C", 0.1667, 0.6667, 0.3741], ["C", 0.3333, 0.0, 0.3741], ["C", 0.1667, 0.1667, 0.3741], ["C", 0.3333, 0.5, 0.3741], ["C", 0.5, 0.8333, 0.3741], ["C", 0.5, 0.3333, 0.3741], ["C", 0.6667, 0.6667, 0.3741], ["C", 0.8333, 0.0, 0.3741], ["C", 0.6667, 0.1667, 0.3741], ["C", 0.8333, 0.5, 0.3741], ["C", 0.0, 0.8333, 0.3741], ["C", 0.0, 0.3333, 0.3741], ["H", 0.1667, 0.6667, 0.3501], ["H", 0.3333, 0.0, 0.3501], ["H", 0.1667, 0.1667, 0.3501], ["H", 0.3333, 0.5, 0.3501], ["H", 0.5, 0.8333, 0.3501], ["H", 0.5, 0.3333, 0.3501], ["H", 0.6667, 0.6667, 0.3501], ["H", 0.8333, 0.0, 0.3501], ["H", 0.6667, 0.1667, 0.3501], ["H", 0.8333, 0.5, 0.3501], ["H", 0.0, 0.8333, 0.3501], ["H", 0.0, 0.3333, 0.3501], ["Si", 0.9954, 0.4944, 0.9992], ["Si", 0.1661, 0.8399, 0.9994], ["Si", 0.9994, 0.0023, 0.9997], ["Si", 0.1621, 0.3299, 0.9985], ["Si", 0.3305, 0.6658, 0.0002], ["Si", 0.3374, 0.1681, 0.9998], ["Si", 0.4989, 0.4977, 0.0006], ["Si", 0.6645, 0.8327, 0.9984], ["Si", 0.4971, 0.9971, 0.9992], ["Si", 0.6646, 0.3298, 0.0023], ["Si", 0.8366, 0.6714, 0.9996], ["Si", 0.8311, 0.1681, 0.999], ["C", 0.1631, 0.6667, 0.0128], ["C", 0.3337, 0.0007, 0.0142], ["C", 0.1672, 0.1672, 0.0135], ["C", 0.3305, 0.4979, 0.013], ["C", 0.4984, 0.8308, 0.0135], ["C", 0.5001, 0.3343, 0.0151], ["C", 0.6665, 0.6672, 0.0134], ["C", 0.8307, 0.0, 0.0128], ["C", 0.6649, 0.1633, 0.0147], ["C", 0.8332, 0.5016, 0.0137], ["C", 0.9993, 0.8365, 0.0142], ["C", 0.9985, 0.3317, 0.0139], ["Si", 0.1659, 0.6668, 0.0558], ["Si", 0.3334, 0.0001, 0.0562], ["Si", 0.1667, 0.1667, 0.056], ["Si", 0.3325, 0.4993, 0.0561], ["Si", 0.5, 0.833, 0.0561], ["Si", 0.4997, 0.3334, 0.0569], ["Si", 0.6668, 0.667, 0.0561], ["Si", 0.8326, 1.0, 0.0558], ["Si", 0.6664, 0.1656, 0.0565], ["Si", 0.8338, 0.5008, 0.0563], ["Si", 0.9999, 0.8341, 0.0564], ["Si", 0.9997, 0.3329, 0.0562], ["C", 0.1667, 0.5, 0.0704], ["C", 0.3333, 0.8333, 0.0704], ["C", 0.1667, 1.0, 0.0704], ["C", 0.3333, 0.3333, 0.0704], ["C", 0.5, 0.6667, 0.0704], ["C", 0.5, 0.1667, 0.0704], ["C", 0.6667, 0.5, 0.0704], ["C", 0.8333, 0.8333, 0.0704], ["C", 0.6667, 1.0, 0.0704], ["C", 0.8333, 0.3333, 0.0704], ["C", 0.0, 0.6667, 0.0704], ["C", 0.0, 0.1667, 0.0704], ["Si", 0.1667, 0.5, 0.1128], ["Si", 0.3333, 0.8333, 0.1128], ["Si", 0.1667, 1.0, 0.1128], ["Si", 0.3333, 0.3333, 0.1128], ["Si", 0.5, 0.6667, 0.1128], ["Si", 0.5, 0.1667, 0.1128], ["Si", 0.6667, 0.5, 0.1128], ["Si", 0.8333, 0.8333, 0.1128], ["Si", 0.6667, 1.0, 0.1128], ["Si", 0.8333, 0.3333, 0.1128], ["Si", 0.0, 0.6667, 0.1128], ["Si", 0.0, 0.1667, 0.1128], ["C", 0.1667, 0.6667, 0.1269], ["C", 0.3333, 0.0, 0.1269], ["C", 0.1667, 0.1667, 0.1269], ["C", 0.3333, 0.5, 0.1269], ["C", 0.5, 0.8333, 0.1269], ["C", 0.5, 0.3333, 0.1269], ["C", 0.6667, 0.6667, 0.1269], ["C", 0.8333, 0.0, 0.1269], ["C", 0.6667, 0.1667, 0.1269], ["C", 0.8333, 0.5, 0.1269], ["C", 0.0, 0.8333, 0.1269], ["C", 0.0, 0.3333, 0.1269], ["Si", 0.1667, 0.6667, 0.1692], ["Si", 0.3333, 0.0, 0.1692], ["Si", 0.1667, 0.1667, 0.1692], ["Si", 0.3333, 0.5, 0.1692], ["Si", 0.5, 0.8333, 0.1692], ["Si", 0.5, 0.3333, 0.1692], ["Si", 0.6667, 0.6667, 0.1692], ["Si", 0.8333, 0.0, 0.1692], ["Si", 0.6667, 0.1667, 0.1692], ["Si", 0.8333, 0.5, 0.1692], ["Si", 0.0, 0.8333, 0.1692], ["Si", 0.0, 0.3333, 0.1692], ["C", 1.0, 0.5, 0.1831], ["C", 0.1667, 0.8333, 0.1831], ["C", 0.0, 0.0, 0.1831], ["C", 0.1667, 0.3333, 0.1831], ["C", 0.3333, 0.6667, 0.1831], ["C", 0.3333, 0.1667, 0.1831], ["C", 0.5, 0.5, 0.1831], ["C", 0.6667, 0.8333, 0.1831], ["C", 0.5, 1.0, 0.1831], ["C", 0.6667, 0.3333, 0.1831], ["C", 0.8333, 0.6667, 0.1831], ["C", 0.8333, 0.1667, 0.1831], ["Si", 1.0, 0.5, 0.2256], ["Si", 0.1667, 0.8333, 0.2256], ["Si", 0.0, 0.0, 0.2256], ["Si", 0.1667, 0.3333, 0.2256], ["Si", 0.3333, 0.6667, 0.2256], ["Si", 0.3333, 0.1667, 0.2256], ["Si", 0.5, 0.5, 0.2256], ["Si", 0.6667, 0.8333, 0.2256], ["Si", 0.5, 1.0, 0.2256], ["Si", 0.6667, 0.3333, 0.2256], ["Si", 0.8333, 0.6667, 0.2256], ["Si", 0.8333, 0.1667, 0.2256], ["C", 0.1667, 0.6667, 0.2397], ["C", 0.3333, 0.0, 0.2397], ["C", 0.1667, 0.1667, 0.2397], ["C", 0.3333, 0.5, 0.2397], ["C", 0.5, 0.8333, 0.2397], ["C", 0.5, 0.3333, 0.2397], ["C", 0.6667, 0.6667, 0.2397], ["C", 0.8333, 0.0, 0.2397], ["C", 0.6667, 0.1667, 0.2397], ["C", 0.8333, 0.5, 0.2397], ["C", 0.0, 0.8333, 0.2397], ["C", 0.0, 0.3333, 0.2397], ["H", 0.1667, 0.6667, 0.2636], ["H", 0.3333, 0.0, 0.2636], ["H", 0.1667, 0.1667, 0.2636], ["H", 0.3333, 0.5, 0.2636], ["H", 0.5, 0.8333, 0.2636], ["H", 0.5, 0.3333, 0.2636], ["H", 0.6667, 0.6667, 0.2636], ["H", 0.8333, 0.0, 0.2636], ["H", 0.6667, 0.1667, 0.2636], ["H", 0.8333, 0.5, 0.2636], ["H", 0.0, 0.8333, 0.2636], ["H", 0.0, 0.3333, 0.2636], ["O", 0.0176, 0.7635, 0.7274], ["Lu", 0.6084, 0.6734, 0.8648], ["Lu", 0.4788, 0.1631, 0.7477], ["O", 0.6613, 0.3217, 0.9662], ["O", 0.2263, 0.4942, 0.8334], ["O", 0.6606, 0.8479, 0.6483], ["Lu", 0.8939, 0.1878, 0.7394], ["O", 0.0431, 0.1188, 0.7233], ["O", 0.0513, 0.9488, 0.9026], ["Zr", 0.6641, 0.0186, 0.8667], ["O", 0.7037, 0.9936, 0.8194], ["O", 0.1908, 0.8397, 0.652], ["O", 0.5266, 0.5321, 0.6505], ["O", 0.4102, 0.9485, 0.7233], ["Lu", 0.1039, 0.2707, 0.8043], ["O", 0.1489, 0.3166, 0.9615], ["O", 0.9219, 0.2734, 0.7849], ["Zr", 0.6716, 0.7256, 0.6804], ["Zr", 0.7513, 0.2365, 0.681], ["O", 0.5194, 0.7341, 0.7674], ["Lu", 0.004, 0.803, 0.6774], ["O", 0.3462, 0.2008, 0.8931], ["Lu", 0.2663, 0.9718, 0.887], ["O", 0.513, 0.7399, 0.7041], ["O", 0.2141, 0.6801, 0.7076], ["O", 0.3275, 0.3619, 0.7026], ["O", 0.8541, 0.8467, 0.7029], ["O", 0.8155, 0.8014, 0.8346], ["Lu", 0.5713, 0.2754, 0.8736], ["Zr", 0.2157, 0.8026, 0.7427], ["O", 0.7371, 0.4122, 0.788], ["O", 0.4956, 0.8027, 0.8624], ["O", 0.7966, 0.9637, 0.758], ["O", 0.0452, 0.0486, 0.7876], ["O", 0.2566, 0.7424, 0.7821], ["O", 0.4981, 0.9914, 0.9632], ["O", 0.7806, 0.9132, 0.8838], ["O", 0.3258, 0.6615, 0.9627], ["O", 0.3326, 0.1899, 0.6528], ["O", 0.9396, 0.351, 0.7054], ["Lu", 0.1522, 0.1848, 0.68], ["Lu", 0.6822, 0.4933, 0.9393], ["O", 0.3496, 0.1784, 0.9638], ["Lu", 0.2622, 0.6266, 0.8739], ["O", 0.1193, 0.2574, 0.9043], ["Lu", 0.1539, 0.6746, 0.9403], ["Lu", 0.5904, 0.914, 0.7378], ["O", 0.3869, 0.5435, 0.8921], ["O", 0.9979, 0.0063, 0.9626], ["O", 0.0864, 0.4988, 0.9055], ["Zr", 0.7164, 0.8256, 0.7973], ["O", 0.8092, 0.7322, 0.769], ["Lu", 0.1302, 0.4956, 0.6789], ["Lu", 0.6421, 0.1548, 0.9347], ["O", 0.8037, 0.162, 0.9031], ["Lu", 0.514, 0.3638, 0.6796], ["O", 0.1596, 0.8461, 0.9633], ["Lu", 0.4799, 0.6423, 0.9353], ["Lu", 0.4321, 0.5258, 0.7347], ["O", 0.3188, 0.6561, 0.6499], ["Lu", 0.7462, 0.5306, 0.747], ["Zr", 0.9729, 0.9295, 0.7471], ["Lu", 0.8435, 0.8573, 0.9306], ["O", 0.5203, 0.0252, 0.6513], ["O", 0.3029, 0.2711, 0.8181], ["O", 0.6678, 0.3349, 0.6504], ["O", 0.5022, 0.4969, 0.9631], ["O", 0.478, 0.1706, 0.7977], ["O", 0.0502, 0.1651, 0.8474], ["O", 0.6475, 0.1182, 0.7603], ["Lu", 0.3972, 0.8396, 0.6782], ["O", 0.9921, 0.5126, 0.6498], ["O", 0.5401, 0.4416, 0.855], ["Zr", 0.9911, 0.3104, 0.9264], ["O", 0.699, 0.3595, 0.9089], ["O", 0.7227, 0.0712, 0.7055], ["O", 0.6621, 0.8228, 0.9609], ["O", 0.5169, 0.409, 0.7583], ["O", 0.1553, 0.3401, 0.6503], ["Zr", 0.9725, 0.9649, 0.86], ["O", 0.629, 0.5561, 0.7091], ["O", 0.2642, 0.4571, 0.7715], ["O", 0.8412, 0.6811, 0.9623], ["O", 0.1578, 0.9501, 0.8459], ["O", 0.9916, 0.4815, 0.9624], ["O", 0.623, 0.2914, 0.7114], ["O", 0.0208, 0.9938, 0.6517], ["O", 0.5103, 0.0556, 0.8894], ["O", 0.5394, 0.6327, 0.8154], ["Lu", 0.2811, 0.3298, 0.8675], ["O", 0.8449, 0.1853, 0.6485], ["Zr", 0.3463, 0.6241, 0.7977], ["Zr", 0.7207, 0.2193, 0.8003], ["Lu", 0.241, 0.0559, 0.8041], ["O", 0.8309, 0.1785, 0.9621], ["O", 0.6685, 0.655, 0.9118], ["O", 0.8231, 0.679, 0.6509], ["Lu", 0.5291, 0.4031, 0.8066], ["Lu", 0.1869, 0.1528, 0.9354], ["O", 0.6935, 0.212, 0.8452], ["O", 0.2458, 0.7794, 0.8998], ["O", 0.2302, 0.9976, 0.7562]]}, "structure_after_r2scan": {"lattice_angstrom": [[9.228, 5.328, 0.0], [-9.228, 5.328, 0.0], [0.0, 0.0, 44.652]], "sites_fractional": [["Si", 0.9987, 0.5064, 0.6135], ["Si", 0.1706, 0.8377, 0.615], ["Si", 0.9987, 0.9992, 0.6141], ["Si", 0.1656, 0.3329, 0.6133], ["Si", 0.3289, 0.6627, 0.6132], ["Si", 0.3325, 0.1696, 0.6149], ["Si", 0.5061, 0.5077, 0.6143], ["Si", 0.6643, 0.837, 0.6135], ["Si", 0.505, 0.0066, 0.6148], ["Si", 0.6683, 0.334, 0.6135], ["Si", 0.8328, 0.6698, 0.6131], ["Si", 0.8371, 0.1708, 0.6123], ["C", 0.1666, 0.6697, 0.5996], ["C", 0.3363, 0.0046, 0.6011], ["C", 0.166, 0.167, 0.5998], ["C", 0.3349, 0.4995, 0.6001], ["C", 0.4964, 0.8346, 0.6003], ["C", 0.501, 0.3363, 0.6008], ["C", 0.6686, 0.6722, 0.5992], ["C", 0.8331, 0.0014, 0.5997], ["C", 0.6687, 0.1691, 0.5991], ["C", 0.8319, 0.5024, 0.5997], ["C", 0.0021, 0.8342, 0.6001], ["C", 0.0027, 0.34, 0.5995], ["Si", 0.1665, 0.6673, 0.5574], ["Si", 0.3338, 0.0007, 0.558], ["Si", 0.1666, 0.1666, 0.5575], ["Si", 0.3337, 0.4995, 0.5575], ["Si", 0.4991, 0.8337, 0.5577], ["Si", 0.4998, 0.3336, 0.5579], ["Si", 0.6671, 0.6677, 0.5572], ["Si", 0.8332, 0.9998, 0.5574], ["Si", 0.6665, 0.1667, 0.5572], ["Si", 0.8331, 0.5003, 0.5573], ["Si", 0.0005, 0.8334, 0.5577], ["Si", 0.0007, 0.3349, 0.5573], ["C", 0.1667, 0.5, 0.5434], ["C", 0.3333, 0.8333, 0.5434], ["C", 0.1667, 1.0, 0.5434], ["C", 0.3333, 0.3333, 0.5434], ["C", 0.5, 0.6667, 0.5434], ["C", 0.5, 0.1667, 0.5434], ["C", 0.6667, 0.5, 0.5434], ["C", 0.8333, 0.8333, 0.5434], ["C", 0.6667, 1.0, 0.5434], ["C", 0.8333, 0.3333, 0.5434], ["C", 0.0, 0.6667, 0.5434], ["C", 0.0, 0.1667, 0.5434], ["Si", 0.1667, 0.5, 0.501], ["Si", 0.3333, 0.8333, 0.501], ["Si", 0.1667, 1.0, 0.501], ["Si", 0.3333, 0.3333, 0.501], ["Si", 0.5, 0.6667, 0.501], ["Si", 0.5, 0.1667, 0.501], ["Si", 0.6667, 0.5, 0.501], ["Si", 0.8333, 0.8333, 0.501], ["Si", 0.6667, 1.0, 0.501], ["Si", 0.8333, 0.3333, 0.501], ["Si", 0.0, 0.6667, 0.501], ["Si", 0.0, 0.1667, 0.501], ["C", 0.1667, 0.6667, 0.4868], ["C", 0.3333, 0.0, 0.4868], ["C", 0.1667, 0.1667, 0.4868], ["C", 0.3333, 0.5, 0.4868], ["C", 0.5, 0.8333, 0.4868], ["C", 0.5, 0.3333, 0.4868], ["C", 0.6667, 0.6667, 0.4868], ["C", 0.8333, 0.0, 0.4868], ["C", 0.6667, 0.1667, 0.4868], ["C", 0.8333, 0.5, 0.4868], ["C", 0.0, 0.8333, 0.4868], ["C", 0.0, 0.3333, 0.4868], ["Si", 0.1667, 0.6667, 0.4446], ["Si", 0.3333, 0.0, 0.4446], ["Si", 0.1667, 0.1667, 0.4446], ["Si", 0.3333, 0.5, 0.4446], ["Si", 0.5, 0.8333, 0.4446], ["Si", 0.5, 0.3333, 0.4446], ["Si", 0.6667, 0.6667, 0.4446], ["Si", 0.8333, 0.0, 0.4446], ["Si", 0.6667, 0.1667, 0.4446], ["Si", 0.8333, 0.5, 0.4446], ["Si", 0.0, 0.8333, 0.4446], ["Si", 0.0, 0.3333, 0.4446], ["C", 1.0, 0.5, 0.4306], ["C", 0.1667, 0.8333, 0.4306], ["C", 0.0, 0.0, 0.4306], ["C", 0.1667, 0.3333, 0.4306], ["C", 0.3333, 0.6667, 0.4306], ["C", 0.3333, 0.1667, 0.4306], ["C", 0.5, 0.5, 0.4306], ["C", 0.6667, 0.8333, 0.4306], ["C", 0.5, 1.0, 0.4306], ["C", 0.6667, 0.3333, 0.4306], ["C", 0.8333, 0.6667, 0.4306], ["C", 0.8333, 0.1667, 0.4306], ["Si", 1.0, 0.5, 0.3882], ["Si", 0.1667, 0.8333, 0.3882], ["Si", 0.0, 0.0, 0.3882], ["Si", 0.1667, 0.3333, 0.3882], ["Si", 0.3333, 0.6667, 0.3882], ["Si", 0.3333, 0.1667, 0.3882], ["Si", 0.5, 0.5, 0.3882], ["Si", 0.6667, 0.8333, 0.3882], ["Si", 0.5, 1.0, 0.3882], ["Si", 0.6667, 0.3333, 0.3882], ["Si", 0.8333, 0.6667, 0.3882], ["Si", 0.8333, 0.1667, 0.3882], ["C", 0.1667, 0.6667, 0.3741], ["C", 0.3333, 0.0, 0.3741], ["C", 0.1667, 0.1667, 0.3741], ["C", 0.3333, 0.5, 0.3741], ["C", 0.5, 0.8333, 0.3741], ["C", 0.5, 0.3333, 0.3741], ["C", 0.6667, 0.6667, 0.3741], ["C", 0.8333, 0.0, 0.3741], ["C", 0.6667, 0.1667, 0.3741], ["C", 0.8333, 0.5, 0.3741], ["C", 0.0, 0.8333, 0.3741], ["C", 0.0, 0.3333, 0.3741], ["H", 0.1667, 0.6667, 0.3501], ["H", 0.3333, 0.0, 0.3501], ["H", 0.1667, 0.1667, 0.3501], ["H", 0.3333, 0.5, 0.3501], ["H", 0.5, 0.8333, 0.3501], ["H", 0.5, 0.3333, 0.3501], ["H", 0.6667, 0.6667, 0.3501], ["H", 0.8333, 0.0, 0.3501], ["H", 0.6667, 0.1667, 0.3501], ["H", 0.8333, 0.5, 0.3501], ["H", 0.0, 0.8333, 0.3501], ["H", 0.0, 0.3333, 0.3501], ["Si", 0.9952, 0.4915, 0.9994], ["Si", 0.1664, 0.8368, 0.9993], ["Si", 0.9993, 0.9992, 0.0001], ["Si", 0.1623, 0.3267, 0.9987], ["Si", 0.3311, 0.663, 0.0003], ["Si", 0.3373, 0.1653, 0.0002], ["Si", 0.4994, 0.4948, 0.0009], ["Si", 0.6647, 0.8299, 0.9986], ["Si", 0.4968, 0.9941, 0.9995], ["Si", 0.6636, 0.3257, 0.0026], ["Si", 0.8366, 0.6682, 0.0], ["Si", 0.8317, 0.1654, 0.9994], ["C", 0.1636, 0.6641, 0.0127], ["C", 0.3334, 0.9979, 0.0143], ["C", 0.167, 0.1644, 0.0137], ["C", 0.3309, 0.4953, 0.013], ["C", 0.4987, 0.8283, 0.0136], ["C", 0.4999, 0.3316, 0.0153], ["C", 0.6668, 0.6648, 0.0135], ["C", 0.8309, 0.9975, 0.0129], ["C", 0.665, 0.1605, 0.0148], ["C", 0.8326, 0.4983, 0.0137], ["C", 0.9997, 0.8337, 0.0142], ["C", 0.9989, 0.3295, 0.014], ["Si", 0.166, 0.6663, 0.0558], ["Si", 0.3333, 0.9996, 0.0562], ["Si", 0.1666, 0.1662, 0.0561], ["Si", 0.3325, 0.4987, 0.056], ["Si", 0.5, 0.8325, 0.056], ["Si", 0.4997, 0.333, 0.0569], ["Si", 0.6668, 0.6666, 0.0561], ["Si", 0.8325, 0.9994, 0.0558], ["Si", 0.6663, 0.165, 0.0566], ["Si", 0.8336, 0.5001, 0.0563], ["Si", 0.0001, 0.8336, 0.0563], ["Si", 0.9998, 0.3325, 0.0562], ["C", 0.1667, 0.5, 0.0704], ["C", 0.3333, 0.8333, 0.0704], ["C", 0.1667, 1.0, 0.0704], ["C", 0.3333, 0.3333, 0.0704], ["C", 0.5, 0.6667, 0.0704], ["C", 0.5, 0.1667, 0.0704], ["C", 0.6667, 0.5, 0.0704], ["C", 0.8333, 0.8333, 0.0704], ["C", 0.6667, 1.0, 0.0704], ["C", 0.8333, 0.3333, 0.0704], ["C", 0.0, 0.6667, 0.0704], ["C", 0.0, 0.1667, 0.0704], ["Si", 0.1667, 0.5, 0.1128], ["Si", 0.3333, 0.8333, 0.1128], ["Si", 0.1667, 1.0, 0.1128], ["Si", 0.3333, 0.3333, 0.1128], ["Si", 0.5, 0.6667, 0.1128], ["Si", 0.5, 0.1667, 0.1128], ["Si", 0.6667, 0.5, 0.1128], ["Si", 0.8333, 0.8333, 0.1128], ["Si", 0.6667, 1.0, 0.1128], ["Si", 0.8333, 0.3333, 0.1128], ["Si", 0.0, 0.6667, 0.1128], ["Si", 0.0, 0.1667, 0.1128], ["C", 0.1667, 0.6667, 0.1269], ["C", 0.3333, 0.0, 0.1269], ["C", 0.1667, 0.1667, 0.1269], ["C", 0.3333, 0.5, 0.1269], ["C", 0.5, 0.8333, 0.1269], ["C", 0.5, 0.3333, 0.1269], ["C", 0.6667, 0.6667, 0.1269], ["C", 0.8333, 0.0, 0.1269], ["C", 0.6667, 0.1667, 0.1269], ["C", 0.8333, 0.5, 0.1269], ["C", 0.0, 0.8333, 0.1269], ["C", 0.0, 0.3333, 0.1269], ["Si", 0.1667, 0.6667, 0.1692], ["Si", 0.3333, 0.0, 0.1692], ["Si", 0.1667, 0.1667, 0.1692], ["Si", 0.3333, 0.5, 0.1692], ["Si", 0.5, 0.8333, 0.1692], ["Si", 0.5, 0.3333, 0.1692], ["Si", 0.6667, 0.6667, 0.1692], ["Si", 0.8333, 0.0, 0.1692], ["Si", 0.6667, 0.1667, 0.1692], ["Si", 0.8333, 0.5, 0.1692], ["Si", 0.0, 0.8333, 0.1692], ["Si", 0.0, 0.3333, 0.1692], ["C", 1.0, 0.5, 0.1831], ["C", 0.1667, 0.8333, 0.1831], ["C", 0.0, 0.0, 0.1831], ["C", 0.1667, 0.3333, 0.1831], ["C", 0.3333, 0.6667, 0.1831], ["C", 0.3333, 0.1667, 0.1831], ["C", 0.5, 0.5, 0.1831], ["C", 0.6667, 0.8333, 0.1831], ["C", 0.5, 1.0, 0.1831], ["C", 0.6667, 0.3333, 0.1831], ["C", 0.8333, 0.6667, 0.1831], ["C", 0.8333, 0.1667, 0.1831], ["Si", 1.0, 0.5, 0.2256], ["Si", 0.1667, 0.8333, 0.2256], ["Si", 0.0, 0.0, 0.2256], ["Si", 0.1667, 0.3333, 0.2256], ["Si", 0.3333, 0.6667, 0.2256], ["Si", 0.3333, 0.1667, 0.2256], ["Si", 0.5, 0.5, 0.2256], ["Si", 0.6667, 0.8333, 0.2256], ["Si", 0.5, 1.0, 0.2256], ["Si", 0.6667, 0.3333, 0.2256], ["Si", 0.8333, 0.6667, 0.2256], ["Si", 0.8333, 0.1667, 0.2256], ["C", 0.1667, 0.6667, 0.2397], ["C", 0.3333, 0.0, 0.2397], ["C", 0.1667, 0.1667, 0.2397], ["C", 0.3333, 0.5, 0.2397], ["C", 0.5, 0.8333, 0.2397], ["C", 0.5, 0.3333, 0.2397], ["C", 0.6667, 0.6667, 0.2397], ["C", 0.8333, 0.0, 0.2397], ["C", 0.6667, 0.1667, 0.2397], ["C", 0.8333, 0.5, 0.2397], ["C", 0.0, 0.8333, 0.2397], ["C", 0.0, 0.3333, 0.2397], ["H", 0.1667, 0.6667, 0.2636], ["H", 0.3333, 0.0, 0.2636], ["H", 0.1667, 0.1667, 0.2636], ["H", 0.3333, 0.5, 0.2636], ["H", 0.5, 0.8333, 0.2636], ["H", 0.5, 0.3333, 0.2636], ["H", 0.6667, 0.6667, 0.2636], ["H", 0.8333, 0.0, 0.2636], ["H", 0.6667, 0.1667, 0.2636], ["H", 0.8333, 0.5, 0.2636], ["H", 0.0, 0.8333, 0.2636], ["H", 0.0, 0.3333, 0.2636], ["O", 0.9947, 0.6908, 0.733], ["Lu", 0.6126, 0.6604, 0.8657], ["Lu", 0.4736, 0.1366, 0.7467], ["O", 0.6581, 0.3135, 0.9664], ["O", 0.2315, 0.4772, 0.8339], ["O", 0.6486, 0.8308, 0.6502], ["Lu", 0.8887, 0.1673, 0.738], ["O", 0.0398, 0.1006, 0.7234], ["O", 0.0556, 0.9365, 0.9034], ["Zr", 0.6692, 0.0088, 0.8679], ["O", 0.7062, 0.9774, 0.8193], ["O", 0.1772, 0.8371, 0.652], ["O", 0.5321, 0.5264, 0.651], ["O", 0.407, 0.9179, 0.7246], ["Lu", 0.1048, 0.2502, 0.8037], ["O", 0.1493, 0.3105, 0.9616], ["O", 0.923, 0.2537, 0.7838], ["Zr", 0.6959, 0.7179, 0.6802], ["Zr", 0.7251, 0.1981, 0.68], ["O", 0.5246, 0.7092, 0.7679], ["Lu", 0.0042, 0.7082, 0.6798], ["O", 0.3518, 0.1906, 0.8939], ["Lu", 0.2703, 0.9613, 0.8876], ["O", 0.5233, 0.7186, 0.7053], ["O", 0.1988, 0.6695, 0.7026], ["O", 0.3259, 0.3438, 0.7028], ["O", 0.8869, 0.8193, 0.7028], ["O", 0.8196, 0.7863, 0.8358], ["Lu", 0.5784, 0.2659, 0.8743], ["Zr", 0.2082, 0.7705, 0.7432], ["O", 0.7426, 0.3961, 0.7897], ["O", 0.5038, 0.7922, 0.8648], ["O", 0.7991, 0.9439, 0.7575], ["O", 0.0501, 0.0341, 0.7875], ["O", 0.2619, 0.7176, 0.7815], ["O", 0.4979, 0.9865, 0.9635], ["O", 0.788, 0.9047, 0.8847], ["O", 0.3274, 0.6565, 0.9628], ["O", 0.3297, 0.1793, 0.6521], ["O", 0.9218, 0.3289, 0.7043], ["Lu", 0.1447, 0.1576, 0.6789], ["Lu", 0.6858, 0.487, 0.9399], ["O", 0.3498, 0.1745, 0.9643], ["Lu", 0.2662, 0.6141, 0.8741], ["O", 0.1205, 0.2468, 0.9042], ["Lu", 0.1554, 0.6681, 0.9406], ["Lu", 0.5884, 0.8903, 0.7396], ["O", 0.3888, 0.5293, 0.8924], ["O", 0.998, 0.0015, 0.9629], ["O", 0.0911, 0.4907, 0.9057], ["Zr", 0.7201, 0.8091, 0.7983], ["O", 0.8154, 0.7196, 0.7711], ["Lu", 0.1211, 0.4697, 0.6782], ["Lu", 0.6453, 0.1479, 0.9357], ["O", 0.8064, 0.1509, 0.9035], ["Lu", 0.5096, 0.3494, 0.6784], ["O", 0.1613, 0.8409, 0.963], ["Lu", 0.4822, 0.6369, 0.9357], ["Lu", 0.4415, 0.5055, 0.7344], ["O", 0.3115, 0.6431, 0.6498], ["Lu", 0.7665, 0.5264, 0.7492], ["Zr", 0.9748, 0.9096, 0.7462], ["Lu", 0.8455, 0.8494, 0.9315], ["O", 0.5227, 0.0167, 0.652], ["O", 0.305, 0.2508, 0.8184], ["O", 0.6693, 0.3269, 0.6504], ["O", 0.5048, 0.4929, 0.9634], ["O", 0.4763, 0.1484, 0.7965], ["O", 0.0527, 0.1505, 0.8474], ["O", 0.6506, 0.1036, 0.7592], ["Lu", 0.4213, 0.8212, 0.6783], ["O", 0.9964, 0.5227, 0.651], ["O", 0.5421, 0.4267, 0.8551], ["Zr", 0.9946, 0.3024, 0.9269], ["O", 0.7083, 0.3551, 0.9092], ["O", 0.7125, 0.0356, 0.7044], ["O", 0.6631, 0.8183, 0.961], ["O", 0.5257, 0.3916, 0.7583], ["O", 0.1557, 0.326, 0.6504], ["Zr", 0.9757, 0.9519, 0.8609], ["O", 0.6448, 0.5421, 0.7087], ["O", 0.2695, 0.4339, 0.7714], ["O", 0.8427, 0.6763, 0.9625], ["O", 0.1628, 0.9369, 0.8464], ["O", 0.991, 0.4776, 0.9624], ["O", 0.5931, 0.2457, 0.7082], ["O", 0.0002, 0.9968, 0.6501], ["O", 0.5157, 0.046, 0.8905], ["O", 0.5434, 0.6171, 0.8167], ["Lu", 0.2839, 0.3165, 0.8677], ["O", 0.8451, 0.1828, 0.6483], ["Zr", 0.3506, 0.6, 0.7978], ["Zr", 0.7228, 0.2008, 0.8], ["Lu", 0.2405, 0.036, 0.8042], ["O", 0.8323, 0.1744, 0.9624], ["O", 0.6714, 0.6464, 0.9122], ["O", 0.829, 0.6713, 0.6505], ["Lu", 0.5307, 0.3825, 0.8064], ["Lu", 0.1871, 0.1427, 0.936], ["O", 0.6932, 0.1964, 0.8449], ["O", 0.2539, 0.7703, 0.9], ["O", 0.2126, 0.9614, 0.7546]]}, "definitions": "The barrier for holes is the channel's valence edge less the insulator's, and that for electrons is the insulator's conduction edge less the channel's. By our own rule, the glass's valence edge passes over one filled level for every 20 anions, which in oxides usually puts it 0.2 to 0.7 eV under the highest, and with nitrogen can put it further. Its conduction edge passes over up to as many empty levels that are spread over fewer than ten atoms.", "run_times": ["r²SCAN and HSE06 on the channel's crystal (8 atoms): 8 s on 16 vCPUs (Intel Xeon).", "melt, quench and vibrations of the glass with PET-MAD, 6 runs (98 atoms): 1,719 to 1,880 s each on 4 vCPUs (AMD EPYC).", "r²SCAN relaxation of the glass in the DFT code, 6 runs (98 atoms): 248 to 1,108 s each on 16 vCPUs (AMD EPYC, Intel Xeon).", "levels of the glass in the DFT code, once with HSE06 and twice with dielectric-dependent PBE0, 6 runs (98 atoms): 368 to 1,515 s each on 16 vCPUs (AMD EPYC, Intel Xeon).", "melt and quench of the insulator on the channel with PET-MAD, 10 runs (270 atoms): 746 to 1,588 s each on 16 vCPUs (AMD EPYC, Intel Xeon).", "r²SCAN relaxation of the stack in the DFT code, 10 runs (366 atoms): 353 to 1,297 s each on 16 vCPUs (Intel Xeon)."]}